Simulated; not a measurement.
{"series": "Ge on As in BAs", "what_changes": "the dopant's concentration, and with it the shape of its ordered array", "about": "These values are gathered from the members' own records, and the series may have further members that aren't given here. A pair of members is compared in the methods that have both. The methods disagree on it if two put it in opposite orders, each by more than any stated margin, and it's otherwise too close to tell if one is within that margin. Signs are counted likewise. A percentage is null where the mean size is within the margin. Agreement between methods doesn't show that they're right.", "quantities": [{"quantity": "free electrons for each dopant, with holes negative", "methods_and_checks": ["Plane-wave PAW calculations in VASP 6.6.1 (our patched build) of ordered supercells with the undoped lattice, on r²SCAN's structures (with rVV10 in a layered host), with no spin–orbit coupling. Our own script unfolds their bands onto the host's."], "members": [{"member": "1.56% of the As sites (5.7×10²⁰ cm⁻³)", "HSE06": -1.0, "r²SCAN": -1.0, "TASK": -1.0, "LAK": -1.0}, {"member": "3.12% of the As sites (1.1×10²¹ cm⁻³)", "HSE06": -1.0, "r²SCAN": -1.0, "TASK": -1.0, "LAK": -1.0}, {"member": "6.25% of the As sites (2.3×10²¹ cm⁻³)", "note": "In HSE06, r²SCAN, TASK and LAK its effect on the Fermi level is uncertain.", "HSE06": -1.0, "r²SCAN": -1.0, "TASK": -1.0, "LAK": -1.0}], "agreement": {"margin": 0.15, "all methods": {"on_each_member's_sign": {"agree": 3, "disagree": 0}, "on_each_pair's_order": {"agree": 0, "disagree": 0, "too_close_to_tell": 3}}, "r²SCAN against HSE06": {"on_each_member's_sign": {"agree": 3, "disagree": 0}, "on_each_pair's_order": {"agree": 0, "disagree": 0, "too_close_to_tell": 3}, "mean_difference": 0.0, "mean_absolute_difference_as_percent_of_the_mean_size": 0.0, "mean_absolute_difference_in_changes_between_members_as_percent_of_their_mean_size": null}, "TASK against HSE06": {"on_each_member's_sign": {"agree": 3, "disagree": 0}, "on_each_pair's_order": {"agree": 0, "disagree": 0, "too_close_to_tell": 3}, "mean_difference": 0.0, "mean_absolute_difference_as_percent_of_the_mean_size": 0.0, "mean_absolute_difference_in_changes_between_members_as_percent_of_their_mean_size": null}, "LAK against HSE06": {"on_each_member's_sign": {"agree": 3, "disagree": 0}, "on_each_pair's_order": {"agree": 0, "disagree": 0, "too_close_to_tell": 3}, "mean_difference": 0.0, "mean_absolute_difference_as_percent_of_the_mean_size": 0.0, "mean_absolute_difference_in_changes_between_members_as_percent_of_their_mean_size": null}}}, {"quantity": "the change in the gap between the host's band edges, at the undoped lattice, in eV", "methods_and_checks": ["Plane-wave PAW calculations in VASP 6.6.1 (our patched build) of ordered supercells with the undoped lattice, on r²SCAN's structures (with rVV10 in a layered host), with no spin–orbit coupling. Our own script unfolds their bands onto the host's. None of these functionals has the carriers' dynamical screening, which narrows a real doped crystal's gap, and only the hybrid has part of their exchange. The gap's narrowing by carriers missed our check: for Si in β-Ga₂O₃ and Zn in GaAs, HSE06 gave only about 12% of that inferred from measurements, and the meta-GGAs about 5%. For 11 isovalent dopants in tetrahedral hosts and In₂O₃, HSE06's change of gap, with the lattice free, always had the measured sign, and a median error of 0.02 eV, or 18% (15 to 34% in the meta-GGAs). It missed our check on the differences between one host's dopants. The array's shape matters. For 147 dopants in two shapes of cell, scaled to one concentration, r²SCAN's change of gap differed by a median of 0.012 eV (28% of it), and for one in ten by over 0.04 eV, or more than its own size. The edges are the host's own, at Γ and at 0.80 of the way from Γ to X, and each is the mean of any states that the dopant splits, at one k-point of the cell. Its own states, a split-off one or another valley may lie further into the gap."], "members": [{"member": "1.56% of the As sites (5.7×10²⁰ cm⁻³)", "HSE06": -0.076, "r²SCAN": -0.052, "TASK": -0.056, "LAK": -0.056}, {"member": "3.12% of the As sites (1.1×10²¹ cm⁻³)", "HSE06": -0.101, "r²SCAN": -0.067, "TASK": -0.073, "LAK": -0.071}, {"member": "6.25% of the As sites (2.3×10²¹ cm⁻³)", "note": "In HSE06, r²SCAN, TASK and LAK its effect on the Fermi level is uncertain.", "HSE06": -0.174, "r²SCAN": -0.093, "TASK": -0.107, "LAK": -0.098}], "agreement": {"margin": 0.01, "all methods": {"on_each_member's_sign": {"agree": 3, "disagree": 0}, "on_each_pair's_order": {"agree": 3, "disagree": 0}}, "r²SCAN against HSE06": {"on_each_member's_sign": {"agree": 3, "disagree": 0}, "on_each_pair's_order": {"agree": 3, "disagree": 0}, "mean_difference": 0.0463, "mean_absolute_difference_as_percent_of_the_mean_size": 39.6, "mean_absolute_difference_in_changes_between_members_as_percent_of_their_mean_size": 58.2}, "TASK against HSE06": {"on_each_member's_sign": {"agree": 3, "disagree": 0}, "on_each_pair's_order": {"agree": 3, "disagree": 0}, "mean_difference": 0.0383, "mean_absolute_difference_as_percent_of_the_mean_size": 32.8, "mean_absolute_difference_in_changes_between_members_as_percent_of_their_mean_size": 48.0}, "LAK against HSE06": {"on_each_member's_sign": {"agree": 3, "disagree": 0}, "on_each_pair's_order": {"agree": 3, "disagree": 0}, "mean_difference": 0.042, "mean_absolute_difference_as_percent_of_the_mean_size": 35.9, "mean_absolute_difference_in_changes_between_members_as_percent_of_their_mean_size": 57.1}}}, {"quantity": "the change in the gap once the lattice is free, in eV", "methods_and_checks": ["Plane-wave PAW calculations in VASP 6.6.1 (our patched build) of ordered supercells with the undoped lattice, on r²SCAN's structures (with rVV10 in a layered host), with no spin–orbit coupling. Our own script unfolds their bands onto the host's. None of these functionals has the carriers' dynamical screening, which narrows a real doped crystal's gap, and only the hybrid has part of their exchange. The gap's narrowing by carriers missed our check: for Si in β-Ga₂O₃ and Zn in GaAs, HSE06 gave only about 12% of that inferred from measurements, and the meta-GGAs about 5%. For 11 isovalent dopants in tetrahedral hosts and In₂O₃, HSE06's change of gap, with the lattice free, always had the measured sign, and a median error of 0.02 eV, or 18% (15 to 34% in the meta-GGAs). It missed our check on the differences between one host's dopants. The array's shape matters. For 147 dopants in two shapes of cell, scaled to one concentration, r²SCAN's change of gap differed by a median of 0.012 eV (28% of it), and for one in ten by over 0.04 eV, or more than its own size. The edges are the host's own, at Γ and at 0.80 of the way from Γ to X, and each is the mean of any states that the dopant splits, at one k-point of the cell. Its own states, a split-off one or another valley may lie further into the gap. To that is added the undoped host's change of gap, in r²SCAN, under the strain that would free the doped cell."], "members": [{"member": "1.56% of the As sites (5.7×10²⁰ cm⁻³)", "HSE06": -0.076, "r²SCAN": -0.053, "TASK": -0.056, "LAK": -0.057}, {"member": "3.12% of the As sites (1.1×10²¹ cm⁻³)", "HSE06": -0.101, "r²SCAN": -0.067, "TASK": -0.073, "LAK": -0.071}, {"member": "6.25% of the As sites (2.3×10²¹ cm⁻³)", "note": "In HSE06, r²SCAN, TASK and LAK its effect on the Fermi level is uncertain.", "HSE06": -0.174, "r²SCAN": -0.093, "TASK": -0.107, "LAK": -0.098}], "agreement": {"margin": 0.01, "all methods": {"on_each_member's_sign": {"agree": 3, "disagree": 0}, "on_each_pair's_order": {"agree": 3, "disagree": 0}}, "r²SCAN against HSE06": {"on_each_member's_sign": {"agree": 3, "disagree": 0}, "on_each_pair's_order": {"agree": 3, "disagree": 0}, "mean_difference": 0.046, "mean_absolute_difference_as_percent_of_the_mean_size": 39.3, "mean_absolute_difference_in_changes_between_members_as_percent_of_their_mean_size": 59.2}, "TASK against HSE06": {"on_each_member's_sign": {"agree": 3, "disagree": 0}, "on_each_pair's_order": {"agree": 3, "disagree": 0}, "mean_difference": 0.0383, "mean_absolute_difference_as_percent_of_the_mean_size": 32.8, "mean_absolute_difference_in_changes_between_members_as_percent_of_their_mean_size": 48.0}, "LAK against HSE06": {"on_each_member's_sign": {"agree": 3, "disagree": 0}, "on_each_pair's_order": {"agree": 3, "disagree": 0}, "mean_difference": 0.0417, "mean_absolute_difference_as_percent_of_the_mean_size": 35.6, "mean_absolute_difference_in_changes_between_members_as_percent_of_their_mean_size": 58.2}}}, {"quantity": "the Fermi level's depth into the valence band, in eV", "methods_and_checks": ["Plane-wave PAW calculations in VASP 6.6.1 (our patched build) of ordered supercells with the undoped lattice, on r²SCAN's structures (with rVV10 in a layered host), with no spin–orbit coupling. Our own script unfolds their bands onto the host's. The rise of the absorption edge, or of the Fermi level over the valence edge, missed our check: for 10 donors in oxides and GaN, HSE06's was always above the measured one, by a median of 0.24 eV, or 82%, and the meta-GGAs' by 0.23 to 0.29 eV. It had the right order in 39 of the 41 pairs of one lab's samples that differ by over 0.05 eV. Between two shapes of cell, for 120 donors and acceptors in r²SCAN, the dopant's effect on the Fermi level differed by a median of 0.006 eV (2% of its depth), and for one in ten by over 0.04 eV (9%). Its effect on the mass differed by under 4% of the mass for nine in ten."], "members": [{"member": "1.56% of the As sites (5.7×10²⁰ cm⁻³)", "HSE06": 0.247, "r²SCAN": 0.245, "TASK": 0.278, "LAK": 0.241}, {"member": "3.12% of the As sites (1.1×10²¹ cm⁻³)", "HSE06": 0.378, "r²SCAN": 0.377, "TASK": 0.427, "LAK": 0.371}, {"member": "6.25% of the As sites (2.3×10²¹ cm⁻³)", "note": "In HSE06, r²SCAN, TASK and LAK its effect on the Fermi level is uncertain.", "HSE06": 0.568, "r²SCAN": 0.554, "TASK": 0.625, "LAK": 0.544}], "agreement": {"margin": 0.03, "all methods": {"on_each_member's_sign": {"agree": 3, "disagree": 0}, "on_each_pair's_order": {"agree": 3, "disagree": 0}}, "r²SCAN against HSE06": {"on_each_member's_sign": {"agree": 3, "disagree": 0}, "on_each_pair's_order": {"agree": 3, "disagree": 0}, "mean_difference": -0.00567, "mean_absolute_difference_as_percent_of_the_mean_size": 1.4, "mean_absolute_difference_in_changes_between_members_as_percent_of_their_mean_size": 4.0}, "TASK against HSE06": {"on_each_member's_sign": {"agree": 3, "disagree": 0}, "on_each_pair's_order": {"agree": 3, "disagree": 0}, "mean_difference": 0.0457, "mean_absolute_difference_as_percent_of_the_mean_size": 11.5, "mean_absolute_difference_in_changes_between_members_as_percent_of_their_mean_size": 8.1}, "LAK against HSE06": {"on_each_member's_sign": {"agree": 3, "disagree": 0}, "on_each_pair's_order": {"agree": 3, "disagree": 0}, "mean_difference": -0.0123, "mean_absolute_difference_as_percent_of_the_mean_size": 3.1, "mean_absolute_difference_in_changes_between_members_as_percent_of_their_mean_size": 5.6}}}, {"quantity": "the holes' optical mass, in free electron masses", "methods_and_checks": ["Plane-wave PAW calculations in VASP 6.6.1 (our patched build) of ordered supercells with the undoped lattice, on r²SCAN's structures (with rVV10 in a layered host), with no spin–orbit coupling. Our own script unfolds their bands onto the host's. The masses missed our check against measured plasma energies: for 10 pairs of host and dopant, HSE06's median error was 32%, and the meta-GGAs' 19 to 34%. In HSE06, Mo in In₂O₃ got no mass, and counts as a miss. P in Ge was within 1%, Sn in In₂O₃ about 10% too light, C in GaAs 45% too heavy, and Nb in SrTiO₃ 65% too light. Two labs' masses for Al in ZnO themselves differ by a factor of 1.8. Between two shapes of cell, for 120 donors and acceptors in r²SCAN, the dopant's effect on the Fermi level differed by a median of 0.006 eV (2% of its depth), and for one in ten by over 0.04 eV (9%). Its effect on the mass differed by under 4% of the mass for nine in ten."], "members": [{"member": "1.56% of the As sites (5.7×10²⁰ cm⁻³)", "HSE06": 0.333, "r²SCAN": 0.329, "TASK": 0.292, "LAK": 0.341}, {"member": "3.12% of the As sites (1.1×10²¹ cm⁻³)", "HSE06": 0.349, "r²SCAN": 0.348, "TASK": 0.311, "LAK": 0.358}, {"member": "6.25% of the As sites (2.3×10²¹ cm⁻³)", "note": "In HSE06, r²SCAN, TASK and LAK its effect on the Fermi level is uncertain.", "HSE06": 0.374, "r²SCAN": 0.381, "TASK": 0.343, "LAK": 0.391}], "agreement": {"margin": 0.03, "all methods": {"on_each_member's_sign": {"agree": 3, "disagree": 0}, "on_each_pair's_order": {"agree": 1, "disagree": 0, "too_close_to_tell": 2}}, "r²SCAN against HSE06": {"on_each_member's_sign": {"agree": 3, "disagree": 0}, "on_each_pair's_order": {"agree": 1, "disagree": 0, "too_close_to_tell": 2}, "mean_difference": 0.000667, "mean_absolute_difference_as_percent_of_the_mean_size": 1.1, "mean_absolute_difference_in_changes_between_members_as_percent_of_their_mean_size": null}, "TASK against HSE06": {"on_each_member's_sign": {"agree": 3, "disagree": 0}, "on_each_pair's_order": {"agree": 1, "disagree": 0, "too_close_to_tell": 2}, "mean_difference": -0.0367, "mean_absolute_difference_as_percent_of_the_mean_size": 10.4, "mean_absolute_difference_in_changes_between_members_as_percent_of_their_mean_size": null}, "LAK against HSE06": {"on_each_member's_sign": {"agree": 3, "disagree": 0}, "on_each_pair's_order": {"agree": 1, "disagree": 0, "too_close_to_tell": 2}, "mean_difference": 0.0113, "mean_absolute_difference_as_percent_of_the_mean_size": 3.2, "mean_absolute_difference_in_changes_between_members_as_percent_of_their_mean_size": null}}}, {"quantity": "the holes' optical mass over that of the undoped host's rigid bands with as many, less one, in %", "methods_and_checks": ["Plane-wave PAW calculations in VASP 6.6.1 (our patched build) of ordered supercells with the undoped lattice, on r²SCAN's structures (with rVV10 in a layered host), with no spin–orbit coupling. Our own script unfolds their bands onto the host's. Between two shapes of cell, for 120 donors and acceptors in r²SCAN, the dopant's effect on the Fermi level differed by a median of 0.006 eV (2% of its depth), and for one in ten by over 0.04 eV (9%). Its effect on the mass differed by under 4% of the mass for nine in ten."], "members": [{"member": "1.56% of the As sites (5.7×10²⁰ cm⁻³)", "HSE06": 2.0, "r²SCAN": 3.0, "TASK": 2.0, "LAK": 3.0}, {"member": "3.12% of the As sites (1.1×10²¹ cm⁻³)", "HSE06": 0.0, "r²SCAN": 1.0, "TASK": 1.0, "LAK": 2.0}, {"member": "6.25% of the As sites (2.3×10²¹ cm⁻³)", "note": "In HSE06, r²SCAN, TASK and LAK its effect on the Fermi level is uncertain.", "HSE06": -1.0, "r²SCAN": 1.0, "TASK": 1.0, "LAK": 2.0}], "agreement": {"margin": 8.0, "all methods": {"on_each_member's_sign": {"agree": 0, "disagree": 0, "too_close_to_tell": 3}, "on_each_pair's_order": {"agree": 0, "disagree": 0, "too_close_to_tell": 3}}, "r²SCAN against HSE06": {"on_each_member's_sign": {"agree": 0, "disagree": 0, "too_close_to_tell": 3}, "on_each_pair's_order": {"agree": 0, "disagree": 0, "too_close_to_tell": 3}, "mean_difference": 1.33, "mean_absolute_difference_as_percent_of_the_mean_size": null, "mean_absolute_difference_in_changes_between_members_as_percent_of_their_mean_size": null}, "TASK against HSE06": {"on_each_member's_sign": {"agree": 0, "disagree": 0, "too_close_to_tell": 3}, "on_each_pair's_order": {"agree": 0, "disagree": 0, "too_close_to_tell": 3}, "mean_difference": 1.0, "mean_absolute_difference_as_percent_of_the_mean_size": null, "mean_absolute_difference_in_changes_between_members_as_percent_of_their_mean_size": null}, "LAK against HSE06": {"on_each_member's_sign": {"agree": 0, "disagree": 0, "too_close_to_tell": 3}, "on_each_pair's_order": {"agree": 0, "disagree": 0, "too_close_to_tell": 3}, "mean_difference": 2.0, "mean_absolute_difference_as_percent_of_the_mean_size": null, "mean_absolute_difference_in_changes_between_members_as_percent_of_their_mean_size": null}}}, {"quantity": "the lattice's mean linear strain over the dopants' density, in Å³", "methods_and_checks": ["r²SCAN in VASP 6.6.1 (our patched build): the stress of an ordered supercell, relaxed at the undoped lattice, over the host's stiffness. Against measured lattices, for 17 dopants in Si, Ge, diamond, GaAs, GaSb and two oxides, the median error in the strain over the dopants' density was 0.25 Å³, or 9%, with every sign right, which passed our check. In those oxides, Nb's in SrTiO₃ was 1% too large, and Sn's in In₂O₃ 37% too small. It has no layered host."], "members": [{"member": "1.56% of the As sites (5.7×10²⁰ cm⁻³)", "r²SCAN": -0.02}, {"member": "3.12% of the As sites (1.1×10²¹ cm⁻³)", "r²SCAN": -0.01}, {"member": "6.25% of the As sites (2.3×10²¹ cm⁻³)", "note": "In HSE06, r²SCAN, TASK and LAK its effect on the Fermi level is uncertain.", "r²SCAN": 0.0}]}]}